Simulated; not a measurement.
{"formula": "LiBaIrF6", "space_group": "P312", "property": "Mössbauer parameters", "of": {"nucleus": "193Ir"}, "method": {"name": "r²SCAN", "program": "dft", "known_error": "These runs use's own PAW data, which differ from the ground state's."}, "notes": ["Spin–orbit coupling is left out, which can move the gradients at and beside Ir. In our tests it moved some heavy elements' by next to nothing, and Bi's in Bi₂Se₃ by over half.", "The remaining notes are on the crystal's structure and ground state.", "In our tests on compounds of Rh, Ir, Pd, Pt or Au with oxygen or a halogen, the gap in r²SCAN was typically 30 to 50% narrower than HSE06's, which may itself be too wide.", "With spin–orbit coupling a gap in r²SCAN is usually too narrow, so it needn't be nearer the real one than the gap without."], "structure": {"cell": {"a": 5.339, "c": 5.643}, "sites": [["Li", "1a", 0, 0, 0], ["Ba", "1d", "1/3", "2/3", 0.5], ["Ir", "1e", "2/3", "1/3", 0], ["F", "6l", 0.3389, 0.0334, 0.8027]], "relaxed_in": "r²SCAN", "starting_structure": "a calculated one from the Alexandria database"}, "values": {"sites": {"Ir": {"isomer_shift_mm_per_s": -3.12, "quadrupole_splitting_mm_per_s": -0.05, "Vzz_1e21_V_per_m2": -0.32, "asymmetry": 0, "Vzz_axis": "along c"}}}, "ground_state": {"method": "r²SCAN", "program": "dft", "energy_above_hull_meV_per_atom": 72, "magnetic_order": "none"}, "notes_on_the_results": {"notes": ["The parameters are for atoms at rest. Velocities are for the γ ray of 73 keV. The splitting has the sign of eQVzz, for the ground level's tabulated quadrupole moment Q of +751 mb (Stone, IAEA, INDC(NDS)-0833, 2021).", "By Löwdin's projections in the DFT code, Ir's d orbitals hold 7.16 electrons, and dxy + dx²−y² − (dxz + dyz)/2 − dz² is −0.07, with z along the axis of Vzz. These counts move charge from anions to cations, so they compare only between sites with like neighbours, and to about 0.03 electron. A positive imbalance makes Vzz more positive, but uneven p orbitals, which aren't counted, often outweigh it.", "The isomer shift is against Ir metal, from the density at the nucleus by a straight line that is fitted to the measured shifts of 7 sites. So few sites make the known error itself unsure, and five of them are complex ions, which we calculated in salts of our own choice."]}, "run_times": {"this_property": ["r²SCAN single point with electric field gradients (9 atoms, 7×7×7 k-mesh): 25 s on 4 vCPUs (Intel Xeon).", "r²SCAN single point (9 atoms, 7×7×7 k-mesh): 7 s on 4 vCPUs (AMD EPYC).", "Together these used 2.1 vCPU-minutes."]}}